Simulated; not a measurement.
{"formula": "Pb4O(BO3)(PO4)", "space_group": "P2_1/c", "property": "point defect", "of": {"defect": "Pb vacancy", "site": ["Pb", "4e", 0.2724, 0.5085, 0.7688]}, "method": {"name": "HSE06 supercell at one k-point, with the atoms held where r²SCAN left them after a search in PBEsol, and corrected for its size", "program": "VASP 6.6.1, with our DFT code for the band gap and the permittivities, and pydefect 0.10.1 for the correction"}, "notes": ["Only the nearest neighbours are listed, so longer bonds may be left out.", "The remaining notes are on the crystal's structure and ground state.", "The gap in r²SCAN is typically 20 to 30% too narrow, by our tests.", "With spin–orbit coupling a gap in r²SCAN is usually too narrow, so it needn't be nearer the real one than the gap without."], "caution": "Some of these results are doubtful; see the notes after them.", "structure": {"cell": {"a": 10.202, "b": 7.029, "c": 13.004, "beta": 112.93}, "sites": [["Pb", "4e", 0.0465, 0.1966, 0.4247], ["Pb", "4e", 0.2594, 0.0086, 0.7938], ["Pb", "4e", 0.2724, 0.5085, 0.7688], ["Pb", "4e", 0.3662, 0.7278, 0.0674], ["B", "4e", 0.0398, 0.7396, 0.3585], ["P", "4e", 0.3974, 0.2503, 0.1031], ["O", "4e", 0.0251, 0.126, 0.5983], ["O", "4e", 0.0347, 0.0973, 0.2123], ["O", "4e", 0.1851, 0.7484, 0.8859], ["O", "4e", 0.2098, 0.7202, 0.1639], ["O", "4e", 0.2941, 0.0821, 0.0917], ["O", "4e", 0.3242, 0.1093, 0.5055], ["O", "4e", 0.4323, 0.1417, 0.7141], ["O", "4e", 0.4627, 0.6767, 0.4022]], "relaxed_in": "r²SCAN", "starting_structure": "a measured one from the Crystallography Open Database"}, "values": {"host_band_gap_eV": 3.91, "stable_charges": null, "transition_levels": [{"charges": "+2/0", "above_valence_band_eV": null, "below_conduction_band_eV": null}, {"charges": "0/-2", "above_valence_band_eV": null, "below_conduction_band_eV": null}, {"charges": "-2/-3", "above_valence_band_eV": 3.77, "below_conduction_band_eV": 0.14}]}, "ground_state": {"method": "r²SCAN", "program": "our DFT code", "energy_above_hull_meV_per_atom": 0, "magnetic_order": "none"}, "notes_on_the_results": {"notes": ["Charges from +2 to −4 were calculated, in a supercell of 112 atoms whose images lie 12.4 Å apart. There, at one mean-value k-point, away from Γ, VASP relaxed 52 defect structures with PBEsol, and then, with r²SCAN, the best at each charge that the defect held. A relaxation stops, often at its first step in the second functional, once it is predicted to gain under 4 meV more in the first or 8 meV in the second, and that gain is counted. One that runs out of steps may have up to 50 meV left. The size correction (after Kumagai and Oba) uses a static permittivity of 20 to 33 by axis. Of three sites it is on the one that is lowest at a charge of −2, by 0.08 and 0.27 eV in PBEsol. Its other charges were started only there, and on another site its levels may differ. Of the four sites that Pb has, only three were calculated.", "VASP then ran HSE06 on seven of the defect's structures and on the perfect cell, with the atoms held. Those are the states that were stable in r²SCAN or might become so, and the hybrid hasn't tested any other charge. The valence-band top is the perfect cell's highest level, moved by r²SCAN's step from its k-point to the true top, and the gap of 3.9 eV is HSE06's by our DFT code. These values leave out spin–orbit coupling, which narrows the ground state's gap by 0.23 eV.", "The study in r²SCAN has these doubts. At a charge of +2, but for the move of the valence-band top to HSE06's, holes are bound hardly more deeply than in the perfect crystal, if at all, and may lie on the host. So that charge isn't counted. Whether a charge more positive than 0 is stable isn't known, since that turns on an energy that this method can't give. The hybrid ran only on its structures, so a level beside a charge of +2 isn't settled here either.", "As the Fermi level rises through the gap, the defect's charge seems to go from +2 to 0, then −2, then −3. (+2/0) isn't settled, and came out 0.80 eV above the valence-band top and 3.11 eV below the conduction-band bottom. It takes more than one electron at once (negative U), and there the charge +1 lies 0.29 eV higher. (0/−2) isn't settled: at a charge of −1, its hole might trap itself in so polar a crystal, and no distortion that would trap it was calculated. Whatever that state's energy, the charges 0 and −2 cross 0.97 eV above the valence-band top and 2.94 eV below the conduction-band bottom. The charge of 0 may not be stable at all, since the state at a charge of −1 may lie lower. (−2/−3) lies 3.77 eV above the valence-band top and 0.14 eV below the conduction-band bottom.", "Counting from the valence-band top, the study from r²SCAN's energies, in the same gap, has (+2/0) at 0.78 eV; (0/−2) unsettled at 0.94 eV; (−2/−3) at 3.69 eV. Not all of that study's levels are settled.", "At a charge of −2, its 4 nearest O (at first 2.29 to 2.65 Å away) move by 0.2 to 0.4 Å outwards. At a charge of −3, with one unpaired electron and 53% of the atoms' spin on one Pb, its 4 nearest O (at first 2.29 to 2.65 Å away) move about 0.25 Å outwards. At a charge of 0, its 4 nearest O (at first 2.29 to 2.65 Å away) move by 0.1 to 0.5 Å outwards. At a charge of +2, one O atom nearby moves 1.2 Å, and then has 1 B at 1.40 Å, while 4 other O atoms move 0.6 to 1.0 Å.", "At the higher charges, the vacancy's holes can bond the anions around it in many ways. So further starting structures brought those anions together, or moved one towards the empty site. The most promising new structures, if any, were also relaxed in r²SCAN, and count where it finds them clearly lower. A still lower one isn't ruled out. That near the conduction-band bottom, and at so high a charge, (−2/−3) may not lie in the gap at all, given the error of the correction for the cell's size.", "In the study in r²SCAN, the last electron at a charge of −3 is bound hardly more deeply, if at all, than one that traps itself in the perfect crystal, which gains 0.60 eV with its self-interaction avoided. So it may belong or pass to the host, and that charge may not be stable. In such a compound of Pb, HSE06's gap may be too wide as well as too narrow, and the levels' depths err with it.", "The remaining notes are on the crystal's structure and ground state.", "The ground state's band edges weren't searched for again with spin–orbit coupling, so its gap with that may be too wide."], "on_the_method": {"known_error": "This sort of defect wasn't checked systematically, but donors' levels deeper than 0.1 eV were 0.3 eV from measured ones on average, and anion vacancies' 0.5 eV."}}, "run_times": {"this_property": ["Our DFT code, r²SCAN single point (56 atoms, 12 k-points): 13 s on 16 vCPUs (Intel Xeon).", "Our DFT code, HSE06 single point with band energies (56 atoms, 9 k-points, bands at 1 k-point): 5.0 min on 32 vCPUs (Intel Xeon).", "Our DFT code, r²SCAN single point with band energies (56 atoms, 24 k-points, bands at 4 k-points): 12 s on 16 vCPUs (AMD EPYC).", "Our DFT code, r²SCAN DFPT Γ-point phonons, permittivity and Born charges with their ground state (56 atoms, 12 k-points, further k-points of its own for the field's response): 3.5 min on 16 vCPUs (AMD EPYC).", "pydefect, finite-size charge corrections, 70 runs: 2 to 7 s each on 4 vCPUs, summing to 3.0 min.", "Its runs, timed or not, include those on the perfect crystal, and the semilocal search for the defect's structures."]}}